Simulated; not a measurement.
{"material": "amorphous Si₅₅N₃₈O₇ at 2.349 g/cm³", "family": "covalent amorphous films", "design": {"base": "Si", "second": "N", "second_percent": 38, "third": "O", "third_percent": 7, "fourth": null, "fourth_percent": 0, "packing": 85}, "nominal_atomic_percent": {"N": 38.0, "O": 7.0, "Si": 55.0}, "method": "One cell of this glass, which learned potentials quenched from the melt and DFT then relaxed. One cell's values scatter about the glass's. Springs hindered gas molecules from forming while it was hot, and where there is Si they also hinder any O from bonding to C or H. The density is an input. So fast a quench leaves far more dangling bonds than a real film has, and the composition may really crystallise or unmix. VASP then calculated the cells in r²SCAN+rVV10 at one k-point, without spin. A cell counts as relaxed if no force is over 0.15 eV/Å. A learned potential proposes how the ions follow a strain or a field, and directions in which it slides are pinned. That can leave one cell's modulus a fifth too high. The moduli are Voigt's averages, an upper bound. Neighbours are counted within 0.4 Å of the sum of their covalent radii but not across four-membered rings, and their means are over the atoms other than hydrogen. The mean bond length averages each kind of bond's median, and leaves out bonds to hydrogen. The formation energy is from the elements' crystals and molecules, whose runs had their own cutoff and k-meshes, with no correction. The electrons' responses are plain r²SCAN's. The spectrum is of independent electrons on a finer mesh, with the empty bands raised by HSE06's shift. The index is at 633 nm, from ε∞ in a finite field, with that spectrum's dispersion. A defect's absorption can pull a cell's index below √ε∞.", "check_against_measurements": {"summary": "Against measurements on deposited films, at their measured densities, this method's mean error, and its root-mean-square error in a change, were: Young's modulus 15% high and 31% (9 cases, and 4 with no value); index 31% high and 76% (10 cases, and 7 with no value); dielectric constant κ 4% low and 23% (13 cases, and 1 with no value). Over amorphous materials of all sorts, they were 1% high and 2% for 50 bond lengths, and 1% high and 13% for 53 coordination numbers. The index did no better than predicting no change. No formation energy or thermal conductivity was compared.", "properties": {"Young's modulus": {"bar": "missed, with an error in a change of 31%, against a bar of 22% and 143% for predicting no change", "least_change_taken_as_resolved": "37%"}, "dielectric constant κ": {"bar": "missed, with an error in a change of 23%, against a bar of 15% and 40% for predicting no change", "least_change_taken_as_resolved": "27%"}, "mean bond length": {"bar": "missed, with an error in a change of 2.7% among films, against a bar of 2% and 22% for predicting no change", "least_change_taken_as_resolved": "4%"}, "mean coordination number": {"bar": "missed, with an error in a change of 13% (15% among films), against a bar of 10% and 69% for predicting no change", "least_change_taken_as_resolved": "17%"}}, "failed": {"refractive index": "an error in a change of 76%, against a bar of 3.5% and 18% for predicting no change"}}, "atoms_in_the_cell": {"N": 38, "O": 7, "Si": 55}, "density_g_per_cm3": 2.349, "youngs_modulus_gpa": 136.591, "mean_coordination": 3.4, "mean_bond_length_angstrom": 1.914, "formation_energy_ev_per_atom": -0.867, "pressure_gpa": -6.058, "bulk_modulus_gpa": 68.723, "shear_modulus_gpa": 58.435, "failures": [], "structure_from_the_learned_potential": {"cubic_cell_side_angstrom": 11.566, "positions_angstrom": {"N": [[4.554, 1.824, 9.005], [1.165, 1.025, 0.764], [10.786, 3.277, 6.518], [9.42, 0.976, 7.189], [4.754, 6.388, 0.903], [8.63, 1.902, 4.538], [4.309, 8.024, 7.225], [3.344, 8.387, 2.477], [4.524, 6.61, 9.595], [6.936, 4.824, 9.289], [6.911, 7.209, 10.664], [2.993, 4.961, 5.367], [7.075, 2.751, 7.223], [2.106, 3.243, 7.477], [4.725, 3.876, 2.042], [9.351, 5.499, 10.733], [1.445, 1.443, 5.377], [2.388, 0.391, 7.801], [0.229, 4.468, 9.316], [4.537, 8.917, 11.383], [4.228, 1.928, 6.227], [4.67, 4.103, 10.7], [3.144, 11.261, 10.363], [10.996, 3.301, 0.105], [2.592, 8.648, 9.359], [4.649, 4.332, 7.769], [1.991, 3.621, 1.43], [3.835, 1.754, 0.477], [2.102, 2.731, 10.337], [2.295, 6.022, 7.946], [9.338, 3.206, 9.035], [8.913, 5.289, 7.332], [6.993, 4.734, 0.574], [5.936, 2.679, 4.182], [0.133, 1.669, 8.703], [3.283, 1.802, 3.384], [11.51, 8.289, 2.358], [4.772, 10.364, 8.698]], "O": [[9.222, 7.855, 6.461], [7.079, 0.206, 6.156], [6.945, 9.972, 4.214], [3.075, 10.747, 1.35], [7.028, 0.664, 2.66], [5.502, 10.126, 2.06], [5.043, 0.098, 4.271]], "Si": [[4.139, 9.513, 1.432], [5.241, 2.66, 7.519], [1.441, 4.739, 4.46], [3.448, 2.726, 1.901], [4.617, 1.656, 4.536], [11.398, 9.662, 1.246], [11.123, 6.128, 4.724], [3.813, 9.708, 10.031], [10.966, 7.745, 9.117], [2.531, 1.719, 6.693], [9.54, 9.374, 5.812], [2.759, 0.397, 0.318], [5.756, 4.262, 3.453], [7.306, 8.126, 9.112], [7.993, 3.994, 8.193], [7.83, 4.198, 2.035], [10.138, 10.933, 7.52], [8.877, 6.971, 7.801], [0.314, 0.308, 2.203], [0.734, 0.011, 8.422], [11.348, 6.656, 1.634], [10.25, 7.015, 11.187], [5.183, 5.006, 9.274], [0.257, 2.755, 5.135], [9.224, 9.619, 9.372], [4.267, 5.882, 4.48], [10.326, 4.115, 10.221], [5.184, 7.332, 11.077], [9.391, 9.236, 0.135], [0.063, 8.421, 4.134], [6.135, 10.995, 3.258], [9.835, 5.394, 2.872], [5.603, 9.191, 7.669], [1.018, 9.374, 9.737], [1.702, 5.221, 2.162], [10.3, 2.269, 7.894], [3.042, 4.665, 7.094], [10.53, 5.012, 6.637], [5.247, 4.725, 0.656], [3.34, 7.31, 8.51], [1.997, 0.614, 3.881], [10.119, 3.396, 1.699], [7.365, 2.12, 3.365], [4.33, 8.038, 5.481], [10.242, 1.901, 3.584], [3.794, 0.261, 8.834], [3.855, 2.613, 10.493], [7.618, 5.575, 10.744], [7.192, 10.146, 5.834], [2.633, 9.102, 4.048], [0.536, 5.841, 8.226], [3.615, 6.659, 2.259], [8.06, 1.511, 6.243], [1.194, 3.047, 8.938], [1.095, 2.712, 0.246]]}}, "structure_relaxed_by_dft": {"cubic_cell_side_angstrom": 11.566, "positions_angstrom": {"N": [[4.57, 1.843, 8.992], [1.218, 1.024, 0.73], [10.793, 3.289, 6.538], [9.431, 0.964, 7.22], [4.73, 6.395, 0.886], [8.645, 1.875, 4.602], [4.283, 8.078, 7.186], [3.34, 8.38, 2.479], [4.55, 6.653, 9.57], [6.942, 4.826, 9.282], [6.91, 7.186, 10.657], [2.973, 4.967, 5.353], [7.086, 2.76, 7.228], [2.108, 3.272, 7.469], [4.706, 3.898, 2.029], [9.353, 5.491, 10.699], [1.432, 1.473, 5.375], [2.395, 0.418, 7.81], [0.252, 4.502, 9.306], [4.572, 8.935, 11.404], [4.227, 1.961, 6.226], [4.671, 4.138, 10.678], [3.192, 11.278, 10.361], [11.029, 3.249, 0.025], [2.615, 8.672, 9.406], [4.652, 4.354, 7.753], [1.984, 3.609, 1.414], [3.863, 1.775, 0.461], [2.134, 2.746, 10.312], [2.311, 6.054, 7.937], [9.352, 3.211, 9.021], [8.947, 5.314, 7.364], [6.982, 4.756, 0.579], [5.952, 2.695, 4.155], [0.157, 1.688, 8.705], [3.277, 1.859, 3.386], [11.546, 8.216, 2.306], [4.801, 10.372, 8.704]], "O": [[9.243, 7.857, 6.467], [7.074, 0.206, 6.183], [6.76, 9.874, 4.341], [3.114, 10.766, 1.344], [7.069, 0.58, 2.784], [5.496, 10.118, 2.112], [4.991, 0.133, 4.293]], "Si": [[4.148, 9.509, 1.45], [5.253, 2.683, 7.513], [1.419, 4.757, 4.445], [3.454, 2.745, 1.878], [4.625, 1.707, 4.537], [11.443, 9.563, 1.115], [11.057, 6.087, 4.679], [3.855, 9.724, 10.05], [11.018, 7.748, 9.157], [2.532, 1.747, 6.7], [9.575, 9.375, 5.849], [2.808, 0.409, 0.305], [5.766, 4.286, 3.426], [7.307, 8.098, 9.135], [8.013, 4.014, 8.193], [7.779, 4.22, 2.084], [10.151, 10.935, 7.582], [8.916, 6.995, 7.831], [0.344, 0.269, 2.111], [0.759, 0.013, 8.483], [11.328, 6.564, 1.609], [10.224, 7.001, 11.188], [5.197, 5.036, 9.252], [0.232, 2.795, 5.146], [9.25, 9.567, 9.457], [4.287, 5.822, 4.443], [10.346, 4.115, 10.185], [5.194, 7.344, 11.085], [9.29, 9.167, 0.223], [0.072, 8.348, 4.079], [6.09, 10.968, 3.339], [9.842, 5.211, 2.835], [5.627, 9.185, 7.705], [1.04, 9.418, 9.878], [1.692, 5.196, 2.139], [10.315, 2.267, 7.901], [3.047, 4.686, 7.085], [10.557, 5.035, 6.644], [5.244, 4.741, 0.646], [3.333, 7.346, 8.532], [1.965, 0.727, 3.845], [9.92, 3.266, 1.462], [7.405, 2.102, 3.374], [3.919, 7.87, 5.512], [10.164, 2.054, 3.584], [3.816, 0.272, 8.823], [3.879, 2.636, 10.477], [7.621, 5.552, 10.751], [7.226, 10.142, 5.897], [2.549, 9.084, 4.007], [0.549, 5.876, 8.218], [3.602, 6.64, 2.254], [8.071, 1.507, 6.277], [1.206, 3.073, 8.933], [1.124, 2.708, 0.209]]}}, "run_times": ["melt and quenches on learned NEPs in LAMMPS, and an anneal on PET-MAD-S 1.6, 6 runs (100 atoms): 2,202 to 4,108 s each on 4 vCPUs (AMD EPYC, Intel Xeon).", "r²SCAN+rVV10 relaxation in VASP, 6 runs (100 atoms): 453 to 861 s each on 16 vCPUs (AMD EPYC, Intel Xeon).", "r²SCAN response to a field in VASP, 3 runs (100 atoms): 1,033 to 2,479 s each on 16 vCPUs (AMD EPYC, Intel Xeon).", "r²SCAN response to a field in VASP (again, by damped steps, as the Born charges had missed their sum rule), 3 runs (100 atoms): 3,086 to 4,897 s each on 16 vCPUs (AMD EPYC, Intel Xeon).", "r²SCAN+rVV10 force constants in VASP, 3 runs (100 atoms): 529 to 1,440 s each on 16 vCPUs (AMD EPYC).", "r²SCAN+rVV10 elastic constants in VASP, 6 runs (100 atoms): 1,012 to 2,833 s each on 16 vCPUs (AMD EPYC).", "HSE06 levels in VASP, 4 runs (100 atoms): 105 to 225 s each on 16 vCPUs (AMD EPYC, Intel Xeon).", "r²SCAN optical spectrum in VASP, 4 runs (100 atoms): 471 to 912 s each on 16 vCPUs (AMD EPYC, Intel Xeon).", "r²SCAN response to a field in VASP, with no result: 2,130 s on 16 vCPUs (AMD EPYC)."]}